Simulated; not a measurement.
{"formula": "CeTcMnSi2", "space_group": "I-4m2", "property": "Bader charges", "method": {"name": "r²SCAN, with Bader's analysis of the density", "program": "our DFT code", "known_error": "In our tests on over 100 crystals, our DFT code's and VASP's mean charges of an element differed by 0.01 e in the median, and by about 0.3 e at most, in perchlorates, where our DFT code's match a calculation with all the electrons."}, "notes": ["A Bader charge is not an oxidation state: in a salt it's usually smaller, and in an alloy it also counts how the atoms share the space.", "Our own script averages the atoms' charges, and gives any maximum of the density on a bond between two like atoms of a non-metal or metalloid to those atoms.", "Electrons between the atoms, as in an electride, count as an atom's unless the density has a maximum there.", "The remaining notes are on the crystal's structure and ground state.", "r²SCAN leaves the 4f electron of trivalent Ce at the Fermi level, which can make an insulator a metal. A partly filled 4f shell has several states in r²SCAN, and a calculation can end in one that is up to 0.1 eV per atom above the lowest.", "r²SCAN can give a metal moments that are too large, or that the real one lacks, and can choose the wrong order."], "structure": {"cell": {"a": 4.054, "c": 10.505}, "sites": [["Ce", "2a", 0, 0, 0], ["Tc", "2c", 0, 0.5, 0.25], ["Mn", "2d", 0, 0.5, 0.75], ["Si", "4e", 0, 0, 0.3793]], "relaxed_in": "r²SCAN", "starting_structure": "a calculated one from the Alexandria database"}, "values": {"mean_charges_e": {"Ce": 1.49, "Tc": -0.59, "Mn": 0.37, "Si": -0.63}, "mean_basin_volumes_Å3": {"Ce": 19.6, "Tc": 19.0, "Mn": 12.7, "Si": 17.5}}, "ground_state": {"method": "r²SCAN", "program": "our DFT code", "energy_above_hull_meV_per_atom": 0, "magnetic_order": "ferromagnetic"}, "run_times": {"this_property": ["Our DFT code, r²SCAN single point with Bader charges (5 atoms, 972 k-points, spin-polarised): 2.0 min on 4 vCPUs (Intel Xeon)."]}}